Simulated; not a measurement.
{"formula": "Ba2CdB6O12", "space_group": "R-3", "property": "Bader charges", "method": {"name": "r²SCAN, with Bader's analysis of the density", "program": "our DFT code", "known_error": "In our tests on over 100 crystals, our DFT code's and VASP's mean charges of an element differed by 0.01 e in the median, and by about 0.3 e at most, in perchlorates, where our DFT code's match a calculation with all the electrons."}, "notes": ["Sites are numbered by element in the order of the structure's list, and are given only where an element's atoms differ by 0.05 e or more.", "A Bader charge is not an oxidation state: in a salt it's usually smaller, and in an alloy it also counts how the atoms share the space.", "Our own script averages the atoms' charges, and gives any maximum of the density on a bond between two like atoms of a non-metal or metalloid to those atoms.", "The remaining notes are on the crystal's structure and ground state.", "The gap in r²SCAN is typically 20 to 30% too narrow, by our tests."], "values": {"mean_charges_e": {"Ba": 1.69, "Cd": 1.41, "B": 2.41, "O": -1.6}, "charges_of_unlike_sites_e": {"O1": -1.56, "O2": -1.65}, "mean_basin_volumes_Å3": {"Ba": 24.2, "Cd": 14.3, "B": 1.6, "O": 15.3}}, "structure": {"cell": {"a": 7.161, "c": 17.268}, "sites": [["Ba", "6c", 0, 0, 0.2092], ["Cd", "3a", 0, 0, 0], ["B", "18f", 0.0478, 0.2187, 0.5861], ["O", "18f", 0.0008, 0.2488, 0.9141], ["O", "18f", 0.0455, 0.211, 0.4119]], "relaxed_in": "r²SCAN", "starting_structure": "a calculated one from the Materials Project"}, "ground_state": {"method": "r²SCAN", "program": "our DFT code", "energy_above_hull_meV_per_atom": 0, "magnetic_order": "none"}, "run_times": {"this_property": ["Our DFT code, r²SCAN single point with Bader charges (21 atoms, 162 k-points): 10 s on 16 vCPUs (AMD EPYC)."]}}